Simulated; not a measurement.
{"property": "core-level binding energies and their shifts (XPS)", "molecule": "SiI4", "molecule_name": "silicon tetraiodide", "structure_from": "One conformer of a single free molecule, which r²SCAN+rVV10 in our DFT code relaxed from the learned potential OrbMol's. Some such vapours are largely dimers, and some of these compounds may never have been made.", "series": ["Core levels of the compounds SiX4, as free molecules, changing the ligands", "Core levels of the compounds MI4, as free molecules, changing the central atom M"], "definition": "A binding energy is the energy that takes one electron out of that atom's core shell, with the other electrons relaxed and the nuclei held, as in the main line of an X-ray photoelectron spectrum (XPS). It counts from the vacuum level. A shift is this line less the other, so that a positive one is a higher binding energy. Its initial-state part is the change in the depth of the shell's Kohn–Sham level without a hole, and its final-state part is the rest, which is negative where the hole is better screened. Satellites, multiplets and vibrations are left out.", "method": "Plane-wave PAW DFT in VASP 6.6.1, in r²SCAN, HSE06, RPBE and PBEsol, all on that one structure, with a cutoff of 450 eV, real-space projectors, Gaussian smearing of 0.05 eV and a cube 14 Å wide, with the Coulomb kernel cut off. The PAW files are Si_GW and I. Each energy is the difference of two self-consistent total energies, with and without the hole (ΔSCF). The hole is spherical and has no spin, and the rest of the core is frozen. The runs have no spin. The electron leaves the molecule. With a hole the bands' fillings are held, with few or no empty bands, so VASP's warnings of too few bands and of their order are expected. The energy is minimised until a step gains under 3 meV, or for at most 40 steps (twice, if those still gain over 30), in PBEsol from the ground state's orbitals, and then in each other functional from the last one's. That aims at the state which grows out of the ground state, though where the hole pulls an empty level down, electrons can drift into it. Charges are Bader's, from critic2, and count the hole's own. They're only a rough guide to a shift, since a hole makes its atom's basin swell, and the border between two atoms of one element moves easily.", "scale": "The calculation gives only differences, so each functional is made to match one measured line of each element, which no shift depends on: Si 2p3/2 at 107.1 eV in SiH4 gas (our estimate from the 107.3 eV that Ozaki et al., 2016 give for Si 2p, which we take for the doublet's centre); I 3d5/2 at 627.56 eV in HI gas (as given by Beach, 1985).", "known_errors": "Our lab check was on free molecules. r²SCAN missed 90 measured shifts between two gases or two atoms of one by 0.14 eV on average, or 7% of their mean size (HSE06 by 0.16 eV, RPBE by 0.21 eV and PBEsol by 0.17 eV), and by 0.8 at most, and had the right sign in 86 of the 86 of 0.2 eV or more. That met our own marks. On the molecules by which we chose the PAW files, r²SCAN's shifts differed on average from those of all-electron PySCF, whose whole core relaxes, by 0.18 eV for Si (7%; 6 molecules; 0.11 eV in the final-state part alone) and 0.05 eV for I (1%; 3 molecules; 0.32 eV in the final-state part alone). A line also depends on its structure: bonds 0.02 Å shorter moved one molecule's Hf 4f by 0.22 eV.", "second_code": "PySCF repeated the shifts on the same structures, also with a spherical hole that has no spin, but always in the line's own shell, and with the whole core relaxed. Its r²SCAN has all electrons, scalar relativity (X2C), and Dyall's triple-zeta basis, with its core functions on the hole's atom. That missed 84 of our check's measured shifts by 0.14 eV on average, or 7%, where VASP's r²SCAN missed them by 0.13.", "lines": [{"line": "Si 2p3/2", "atom": "Si1", "which_is": "Si bonded to 4 I", "atoms_like_it_with_itself": 1, "bond_lengths_ang": {"I": [2.44, 2.44, 2.44, 2.44]}, "binding_energy_eV": {"r²SCAN": 108.79, "HSE06": 108.9, "RPBE": 108.51, "PBEsol": 108.71}, "shifts": [{"from": "free SiH4's Si bonded to 4 H", "eV": {"r²SCAN": 1.69, "HSE06": 1.8, "RPBE": 1.41, "PBEsol": 1.61}, "initial-state_part_in_r²SCAN_eV": 3.38, "final-state_part_in_r²SCAN_eV": -1.69}], "that_shift_in_PySCF": {"eV": {"r²SCAN": 1.55}}, "in_r²SCAN": {"bader_charge_without_and_with_the_hole_e": [1.93, 0.39]}}, {"line": "I 3d5/2", "atom": "I2", "which_is": "I bonded to Si", "atoms_like_it_with_itself": 4, "bond_lengths_ang": {"Si": [2.44]}, "binding_energy_eV": {"r²SCAN": 626.52, "HSE06": 626.53, "RPBE": 626.42, "PBEsol": 626.51}, "shifts": [{"from": "free HI's I bonded to H", "eV": {"r²SCAN": -1.04, "HSE06": -1.03, "RPBE": -1.14, "PBEsol": -1.05}, "initial-state_part_in_r²SCAN_eV": 0.14, "final-state_part_in_r²SCAN_eV": -1.18}], "that_shift_in_PySCF": {"eV": {"r²SCAN": -0.94}}, "in_r²SCAN": {"bader_charge_without_and_with_the_hole_e": [-0.48, 0.13]}}], "agreement_of_the_functionals": {"shifts_whose_sign_they_agree_on": 2, "shifts_whose_sign_they_disagree_on": 0, "their_mean_span": "0.25 eV, or 18% of the shifts' mean size"}, "structure": {"about": "In Å. The atoms with lines are numbered.", "atoms": ["Si1 0.00 0.00 0.00", "I2 0.12 -1.22 2.11", "I -1.62 -1.08 -1.47", "I 2.19 0.00 -1.07", "I -0.70 2.30 0.42"]}, "run_times": ["a molecule's ground state and core hole in PySCF, in r²SCAN, 2 runs (5 atoms): 88 to 115 s each on 16 vCPUs (AMD EPYC)."]}